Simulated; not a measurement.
{"material": "amorphous Tb₀.₉Sc₀.₁O₁.₅ on 4H-SiC", "family": "amorphous insulators on GaN and silicon carbide", "design": {"channel": "4H-SiC", "host": "Tb", "guest": "Sc", "share": 0.1, "nitrogen": 0}, "what": "one periodic stack of amorphous Tb₀.₉Sc₀.₁O₁.₅ and 4H-SiC(0001), with two interfaces", "formula": "Sc4Tb34C120H24O69Si120", "method": "Quenched from the melt with the learned potential PET-MAD, and partly relaxed in r²SCAN (our DFT code) with the channel's inner planes held. The barriers use this stack's line-up, HSE06 edges for the channel, and dielectric-dependent PBE0 edges for the vibrating glass. The channel is two mirrored halves, whose backs are capped with hydrogen and face each other across a gap.", "check_against_measurements": {"summary": "Barriers for holes were compared with 18 photoemission values from three groups, mostly of simple oxides on GaN. A change of insulator within one group's values was 0.63 eV off, against 1.03 eV for predicting no change, but among the metal oxides alone it was hardly better than predicting no change. Barriers for electrons failed the same check (1.6 eV off, no better than no change), and oxynitrides, the interface's own dipole and the other properties are unchecked.", "properties": {"barrier for holes": {"bar": "missed, with an error in a change of 0.63 eV, where 0.5 was allowed and predicting no change gives 1.03", "least_change_taken_as_resolved": "0.65 eV"}}, "failed": {"barrier for electrons": "an error in a change of 1.63 eV, against a bar of 0.50 and 1.60 for predicting no change"}}, "known_limit": "Against 12 measured cases on GaN and SiC, ten of this method's conduction edges were within about 0.8 eV, as often high as low. MgO's was about 3 eV too low, and that of an oxide of Al and Ti 1.5 eV too high. So a change in the barrier for electrons between insulators was no better than predicting none. Where our DFT code holds a lanthanide's 4f shell in the core, it uses pslibrary's PAW files with an added f projector. That projector was set by agreement with VASP, so a repeat in VASP isn't wholly independent.", "caveats": ["The learned potential treated Tb as Y. DFT has Tb with its 4f shell in the core, so the edges leave out any 4f levels.", "By our own rule, a cell is partly crystallised if its cations' strongest Bragg peak is over half a perfect crystal's. Glassy ones have 0.15 to 0.4 of it, and some lie between.", "The hybrid's gaps of these glasses can miss those of real films by about 2 eV either way. Silica's is 9.9 eV against a measured 8.9 (Afanas'ev and Stesmans, 2000), and MgO's barriers on GaN are 2.3 eV for holes and 0.1 for electrons, against a measured 1.2 and 2.8 (Supardan and colleagues, 2019)."], "quench_ps": 13.8, "partly_crystallised": false, "strongest_bragg_peak_of_the_cations": 0.359, "barriers_ev": {"electrons": -0.317, "holes": 2.589}, "r2scan_gap_at_one_k_point_ev": 2.3, "largest_force_left_ev_angstrom": 0.085, "structure_from_learned_potential": {"lattice_angstrom": [[9.228, 5.328, 0.0], [-9.228, 5.328, 0.0], [0.0, 0.0, 45.036]], "sites_fractional": [["Si", 0.0008, 0.5079, 0.6085], ["Si", 0.1704, 0.8379, 0.6095], ["Si", 0.0023, 0.9991, 0.611], ["Si", 0.1606, 0.3344, 0.6086], ["Si", 0.332, 0.6626, 0.6087], ["Si", 0.3355, 0.1793, 0.6076], ["Si", 0.5014, 0.5033, 0.6078], ["Si", 0.6668, 0.8331, 0.6098], ["Si", 0.4949, 0.996, 0.6087], ["Si", 0.6679, 0.3274, 0.6078], ["Si", 0.8278, 0.6624, 0.6077], ["Si", 0.8336, 0.1663, 0.6106], ["C", 0.1696, 0.6714, 0.5947], ["C", 0.3331, 0.0058, 0.5951], ["C", 0.1631, 0.1677, 0.5949], ["C", 0.3314, 0.4972, 0.5944], ["C", 0.4987, 0.8314, 0.5952], ["C", 0.5056, 0.3382, 0.594], ["C", 0.6659, 0.6689, 0.5939], ["C", 0.8355, 0.0009, 0.5965], ["C", 0.6656, 0.1602, 0.5949], ["C", 0.8315, 0.4982, 0.594], ["C", 0.9999, 0.8319, 0.5959], ["C", 0.9955, 0.3356, 0.5951], ["Si", 0.1673, 0.6677, 0.5528], ["Si", 0.3331, 0.0009, 0.5529], ["Si", 0.1654, 0.1665, 0.5529], ["Si", 0.3328, 0.4993, 0.5526], ["Si", 0.4999, 0.8329, 0.553], ["Si", 0.5012, 0.3344, 0.5524], ["Si", 0.6664, 0.6673, 0.5524], ["Si", 0.834, 0.0005, 0.5536], ["Si", 0.6668, 0.1652, 0.5528], ["Si", 0.8329, 0.4995, 0.5524], ["Si", 0.0002, 0.8334, 0.5532], ["Si", 0.9987, 0.3334, 0.553], ["C", 0.1667, 0.5, 0.5387], ["C", 0.3333, 0.8333, 0.5387], ["C", 0.1667, 1.0, 0.5387], ["C", 0.3333, 0.3333, 0.5387], ["C", 0.5, 0.6667, 0.5387], ["C", 0.5, 0.1667, 0.5387], ["C", 0.6667, 0.5, 0.5387], ["C", 0.8333, 0.8333, 0.5387], ["C", 0.6667, 1.0, 0.5387], ["C", 0.8333, 0.3333, 0.5387], ["C", 0.0, 0.6667, 0.5387], ["C", 0.0, 0.1667, 0.5387], ["Si", 0.1667, 0.5, 0.4967], ["Si", 0.3333, 0.8333, 0.4967], ["Si", 0.1667, 1.0, 0.4967], ["Si", 0.3333, 0.3333, 0.4967], ["Si", 0.5, 0.6667, 0.4967], ["Si", 0.5, 0.1667, 0.4967], ["Si", 0.6667, 0.5, 0.4967], ["Si", 0.8333, 0.8333, 0.4967], ["Si", 0.6667, 1.0, 0.4967], ["Si", 0.8333, 0.3333, 0.4967], ["Si", 0.0, 0.6667, 0.4967], ["Si", 0.0, 0.1667, 0.4967], ["C", 0.1667, 0.6667, 0.4827], ["C", 0.3333, 0.0, 0.4827], ["C", 0.1667, 0.1667, 0.4827], ["C", 0.3333, 0.5, 0.4827], ["C", 0.5, 0.8333, 0.4827], ["C", 0.5, 0.3333, 0.4827], ["C", 0.6667, 0.6667, 0.4827], ["C", 0.8333, 0.0, 0.4827], ["C", 0.6667, 0.1667, 0.4827], ["C", 0.8333, 0.5, 0.4827], ["C", 0.0, 0.8333, 0.4827], ["C", 0.0, 0.3333, 0.4827], ["Si", 0.1667, 0.6667, 0.4408], ["Si", 0.3333, 0.0, 0.4408], ["Si", 0.1667, 0.1667, 0.4408], ["Si", 0.3333, 0.5, 0.4408], ["Si", 0.5, 0.8333, 0.4408], ["Si", 0.5, 0.3333, 0.4408], ["Si", 0.6667, 0.6667, 0.4408], ["Si", 0.8333, 0.0, 0.4408], ["Si", 0.6667, 0.1667, 0.4408], ["Si", 0.8333, 0.5, 0.4408], ["Si", 0.0, 0.8333, 0.4408], ["Si", 0.0, 0.3333, 0.4408], ["C", 1.0, 0.5, 0.4269], ["C", 0.1667, 0.8333, 0.4269], ["C", 0.0, 0.0, 0.4269], ["C", 0.1667, 0.3333, 0.4269], ["C", 0.3333, 0.6667, 0.4269], ["C", 0.3333, 0.1667, 0.4269], ["C", 0.5, 0.5, 0.4269], ["C", 0.6667, 0.8333, 0.4269], ["C", 0.5, 1.0, 0.4269], ["C", 0.6667, 0.3333, 0.4269], ["C", 0.8333, 0.6667, 0.4269], ["C", 0.8333, 0.1667, 0.4269], ["Si", 1.0, 0.5, 0.3849], ["Si", 0.1667, 0.8333, 0.3849], ["Si", 0.0, 0.0, 0.3849], ["Si", 0.1667, 0.3333, 0.3849], ["Si", 0.3333, 0.6667, 0.3849], ["Si", 0.3333, 0.1667, 0.3849], ["Si", 0.5, 0.5, 0.3849], ["Si", 0.6667, 0.8333, 0.3849], ["Si", 0.5, 1.0, 0.3849], ["Si", 0.6667, 0.3333, 0.3849], ["Si", 0.8333, 0.6667, 0.3849], ["Si", 0.8333, 0.1667, 0.3849], ["C", 0.1667, 0.6667, 0.3709], ["C", 0.3333, 0.0, 0.3709], ["C", 0.1667, 0.1667, 0.3709], ["C", 0.3333, 0.5, 0.3709], ["C", 0.5, 0.8333, 0.3709], ["C", 0.5, 0.3333, 0.3709], ["C", 0.6667, 0.6667, 0.3709], ["C", 0.8333, 0.0, 0.3709], ["C", 0.6667, 0.1667, 0.3709], ["C", 0.8333, 0.5, 0.3709], ["C", 0.0, 0.8333, 0.3709], ["C", 0.0, 0.3333, 0.3709], ["H", 0.1667, 0.6667, 0.3471], ["H", 0.3333, 0.0, 0.3471], ["H", 0.1667, 0.1667, 0.3471], ["H", 0.3333, 0.5, 0.3471], ["H", 0.5, 0.8333, 0.3471], ["H", 0.5, 0.3333, 0.3471], ["H", 0.6667, 0.6667, 0.3471], ["H", 0.8333, 0.0, 0.3471], ["H", 0.6667, 0.1667, 0.3471], ["H", 0.8333, 0.5, 0.3471], ["H", 0.0, 0.8333, 0.3471], ["H", 0.0, 0.3333, 0.3471], ["Si", 0.0079, 0.5065, 0.9989], ["Si", 0.1705, 0.8364, 0.9998], ["Si", 0.0017, 0.0042, 0.0002], ["Si", 0.1689, 0.3368, 0.9994], ["Si", 0.3413, 0.6687, 1.0], ["Si", 0.3346, 0.1674, 0.9993], ["Si", 0.5036, 0.501, 0.9986], ["Si", 0.6728, 0.8403, 0.0005], ["Si", 0.4996, 0.9989, 0.9994], ["Si", 0.6688, 0.3338, 0.0007], ["Si", 0.8364, 0.6678, 0.9993], ["Si", 0.8342, 0.1692, 0.0001], ["C", 0.1732, 0.6705, 0.0135], ["C", 0.3348, 0.0017, 0.0138], ["C", 0.1685, 0.1695, 0.0136], ["C", 0.3374, 0.5008, 0.0135], ["C", 0.5041, 0.8354, 0.0141], ["C", 0.502, 0.3352, 0.0136], ["C", 0.6694, 0.6688, 0.0128], ["C", 0.837, 0.0048, 0.0145], ["C", 0.6671, 0.1665, 0.0139], ["C", 0.8378, 0.5025, 0.0132], ["C", 0.0019, 0.8354, 0.0133], ["C", 0.0018, 0.3367, 0.0133], ["Si", 0.1679, 0.6673, 0.0556], ["Si", 0.3335, 0.0003, 0.0557], ["Si", 0.1669, 0.1672, 0.0556], ["Si", 0.3342, 0.4999, 0.0556], ["Si", 0.5005, 0.8337, 0.0559], ["Si", 0.5, 0.3337, 0.0556], ["Si", 0.6669, 0.6667, 0.0555], ["Si", 0.834, 0.001, 0.0562], ["Si", 0.6665, 0.1664, 0.0558], ["Si", 0.8344, 0.5006, 0.0556], ["Si", 0.0003, 0.8336, 0.0556], ["Si", 0.0003, 0.334, 0.0556], ["C", 0.1667, 0.5, 0.0698], ["C", 0.3333, 0.8333, 0.0698], ["C", 0.1667, 1.0, 0.0698], ["C", 0.3333, 0.3333, 0.0698], ["C", 0.5, 0.6667, 0.0698], ["C", 0.5, 0.1667, 0.0698], ["C", 0.6667, 0.5, 0.0698], ["C", 0.8333, 0.8333, 0.0698], ["C", 0.6667, 1.0, 0.0698], ["C", 0.8333, 0.3333, 0.0698], ["C", 0.0, 0.6667, 0.0698], ["C", 0.0, 0.1667, 0.0698], ["Si", 0.1667, 0.5, 0.1118], ["Si", 0.3333, 0.8333, 0.1118], ["Si", 0.1667, 1.0, 0.1118], ["Si", 0.3333, 0.3333, 0.1118], ["Si", 0.5, 0.6667, 0.1118], ["Si", 0.5, 0.1667, 0.1118], ["Si", 0.6667, 0.5, 0.1118], ["Si", 0.8333, 0.8333, 0.1118], ["Si", 0.6667, 1.0, 0.1118], ["Si", 0.8333, 0.3333, 0.1118], ["Si", 0.0, 0.6667, 0.1118], ["Si", 0.0, 0.1667, 0.1118], ["C", 0.1667, 0.6667, 0.1258], ["C", 0.3333, 0.0, 0.1258], ["C", 0.1667, 0.1667, 0.1258], ["C", 0.3333, 0.5, 0.1258], ["C", 0.5, 0.8333, 0.1258], ["C", 0.5, 0.3333, 0.1258], ["C", 0.6667, 0.6667, 0.1258], ["C", 0.8333, 0.0, 0.1258], ["C", 0.6667, 0.1667, 0.1258], ["C", 0.8333, 0.5, 0.1258], ["C", 0.0, 0.8333, 0.1258], ["C", 0.0, 0.3333, 0.1258], ["Si", 0.1667, 0.6667, 0.1677], ["Si", 0.3333, 0.0, 0.1677], ["Si", 0.1667, 0.1667, 0.1677], ["Si", 0.3333, 0.5, 0.1677], ["Si", 0.5, 0.8333, 0.1677], ["Si", 0.5, 0.3333, 0.1677], ["Si", 0.6667, 0.6667, 0.1677], ["Si", 0.8333, 0.0, 0.1677], ["Si", 0.6667, 0.1667, 0.1677], ["Si", 0.8333, 0.5, 0.1677], ["Si", 0.0, 0.8333, 0.1677], ["Si", 0.0, 0.3333, 0.1677], ["C", 1.0, 0.5, 0.1816], ["C", 0.1667, 0.8333, 0.1816], ["C", 0.0, 0.0, 0.1816], ["C", 0.1667, 0.3333, 0.1816], ["C", 0.3333, 0.6667, 0.1816], ["C", 0.3333, 0.1667, 0.1816], ["C", 0.5, 0.5, 0.1816], ["C", 0.6667, 0.8333, 0.1816], ["C", 0.5, 1.0, 0.1816], ["C", 0.6667, 0.3333, 0.1816], ["C", 0.8333, 0.6667, 0.1816], ["C", 0.8333, 0.1667, 0.1816], ["Si", 1.0, 0.5, 0.2236], ["Si", 0.1667, 0.8333, 0.2236], ["Si", 0.0, 0.0, 0.2236], ["Si", 0.1667, 0.3333, 0.2236], ["Si", 0.3333, 0.6667, 0.2236], ["Si", 0.3333, 0.1667, 0.2236], ["Si", 0.5, 0.5, 0.2236], ["Si", 0.6667, 0.8333, 0.2236], ["Si", 0.5, 1.0, 0.2236], ["Si", 0.6667, 0.3333, 0.2236], ["Si", 0.8333, 0.6667, 0.2236], ["Si", 0.8333, 0.1667, 0.2236], ["C", 0.1667, 0.6667, 0.2376], ["C", 0.3333, 0.0, 0.2376], ["C", 0.1667, 0.1667, 0.2376], ["C", 0.3333, 0.5, 0.2376], ["C", 0.5, 0.8333, 0.2376], ["C", 0.5, 0.3333, 0.2376], ["C", 0.6667, 0.6667, 0.2376], ["C", 0.8333, 0.0, 0.2376], ["C", 0.6667, 0.1667, 0.2376], ["C", 0.8333, 0.5, 0.2376], ["C", 0.0, 0.8333, 0.2376], ["C", 0.0, 0.3333, 0.2376], ["H", 0.1667, 0.6667, 0.2614], ["H", 0.3333, 0.0, 0.2614], ["H", 0.1667, 0.1667, 0.2614], ["H", 0.3333, 0.5, 0.2614], ["H", 0.5, 0.8333, 0.2614], ["H", 0.5, 0.3333, 0.2614], ["H", 0.6667, 0.6667, 0.2614], ["H", 0.8333, 0.0, 0.2614], ["H", 0.6667, 0.1667, 0.2614], ["H", 0.8333, 0.5, 0.2614], ["H", 0.0, 0.8333, 0.2614], ["H", 0.0, 0.3333, 0.2614], ["O", 0.0284, 0.5196, 0.9625], ["Tb", 0.6286, 0.1205, 0.6796], ["O", 0.6862, 0.8564, 0.9641], ["O", 0.0274, 0.8111, 0.7646], ["O", 0.7243, 0.5241, 0.7593], ["O", 0.3029, 0.7666, 0.7628], ["O", 0.3575, 0.6707, 0.9635], ["Tb", 0.8144, 0.7732, 0.75], ["Sc", 0.5994, 0.7825, 0.8082], ["O", 0.669, 0.306, 0.644], ["Tb", 0.3385, 0.3816, 0.8064], ["Tb", 0.5094, 0.3448, 0.7409], ["Tb", 0.469, 0.097, 0.8029], ["O", 0.9917, 0.0019, 0.9636], ["O", 0.9055, 0.0297, 0.7446], ["O", 0.1502, 0.7226, 0.7028], ["O", 0.6103, 0.7894, 0.7588], ["O", 0.3268, 0.6477, 0.6449], ["O", 0.852, 0.5048, 0.6972], ["O", 0.8102, 0.6433, 0.6435], ["O", 0.1253, 0.1754, 0.7977], ["Tb", 0.8527, 0.2529, 0.8073], ["O", 0.8028, 0.8103, 0.8029], ["Tb", 0.7463, 0.5217, 0.809], ["O", 0.3319, 0.1702, 0.9633], ["O", 0.9954, 0.459, 0.7813], ["O", 0.0052, 0.5304, 0.6444], ["Tb", 0.9894, 0.3436, 0.9317], ["Tb", 0.2989, 0.0673, 0.6758], ["O", 0.1203, 0.2961, 0.7037], ["Tb", 0.9801, 0.7241, 0.6768], ["O", 0.376, 0.6113, 0.8035], ["Tb", 0.9781, 0.3685, 0.6756], ["O", 0.8313, 0.1674, 0.9632], ["O", 0.4605, 0.0549, 0.854], ["O", 0.0476, 0.1738, 0.9122], ["O", 0.508, 0.5021, 0.9611], ["Tb", 0.6954, 0.4891, 0.9298], ["Tb", 0.2151, 0.698, 0.932], ["Tb", 0.1612, 0.6734, 0.8011], ["Tb", 0.647, 0.0212, 0.8618], ["O", 0.1825, 0.848, 0.6469], ["O", 0.6679, 0.8303, 0.6459], ["O", 0.6023, 0.8054, 0.8535], ["O", 0.5188, 0.2501, 0.6982], ["O", 0.1329, 0.5023, 0.899], ["O", 0.838, 0.6642, 0.9622], ["O", 0.691, 0.2303, 0.7688], ["Tb", 0.8557, 0.4224, 0.7421], ["O", 0.6823, 0.9524, 0.7002], ["O", 0.7099, 0.0552, 0.9084], ["Tb", 0.0721, 0.1738, 0.8648], ["O", 0.6684, 0.3319, 0.9645], ["O", 0.133, 0.0214, 0.7087], ["O", 0.5319, 0.5204, 0.7057], ["Tb", 0.3453, 0.6016, 0.8682], ["Tb", 0.6016, 0.1578, 0.9318], ["Sc", 0.3221, 0.7844, 0.6764], ["Tb", 0.999, 0.841, 0.935], ["O", 0.2908, 0.3598, 0.855], ["O", 0.5053, 0.5117, 0.6444], ["O", 0.1452, 0.3421, 0.6447], ["O", 0.4653, 0.522, 0.9012], ["Tb", 0.5343, 0.7102, 0.9313], ["O", 0.8041, 0.83, 0.9104], ["O", 0.8181, 0.3779, 0.9115], ["Tb", 0.6483, 0.457, 0.6728], ["O", 0.8791, 0.1551, 0.8474], ["O", 0.1645, 0.8329, 0.9631], ["O", 0.8249, 0.7912, 0.7], ["O", 0.3415, 0.3988, 0.7564], ["O", 0.7489, 0.5558, 0.8822], ["Tb", 0.9297, 0.0355, 0.6884], ["O", 0.8368, 0.1701, 0.6485], ["O", 0.0131, 0.9944, 0.6475], ["O", 0.8191, 0.2362, 0.7125], ["Tb", 0.3172, 0.3131, 0.9332], ["O", 0.3442, 0.1259, 0.7588], ["Tb", 0.0435, 0.9332, 0.8064], ["Tb", 0.9465, 0.5295, 0.8726], ["O", 0.3993, 0.6705, 0.7001], ["O", 0.4756, 0.9825, 0.6452], ["Tb", 0.2337, 0.896, 0.7388], ["O", 0.3426, 0.2163, 0.6429], ["Tb", 0.5203, 0.3876, 0.8661], ["Tb", 0.1456, 0.1786, 0.746], ["O", 0.6376, 0.0062, 0.8049], ["O", 0.2422, 0.9147, 0.812], ["Tb", 0.7933, 0.7587, 0.8616], ["O", 0.9479, 0.6846, 0.8327], ["O", 0.4037, 0.7689, 0.9026], ["O", 0.0559, 0.9653, 0.8565], ["O", 0.5013, 0.3119, 0.8132], ["Sc", 0.6194, 0.7499, 0.686], ["Tb", 0.227, 0.8852, 0.8611], ["Tb", 0.7034, 0.0309, 0.7466], ["O", 0.493, 0.9929, 0.9635], ["Sc", 0.8382, 0.0125, 0.9345], ["O", 0.7949, 0.3734, 0.8356], ["Tb", 0.3256, 0.4579, 0.6758], ["Tb", 0.3898, 0.6308, 0.7491], ["O", 0.196, 0.6691, 0.8484], ["O", 0.1707, 0.3445, 0.963], ["O", 0.4102, 0.9671, 0.7021], ["O", 0.0831, 0.7566, 0.9003], ["O", 0.602, 0.5754, 0.8334], ["O", 0.4986, 0.2821, 0.9098]]}, "structure_after_r2scan": {"lattice_angstrom": [[9.228, 5.328, 0.0], [-9.228, 5.328, 0.0], [0.0, 0.0, 45.036]], "sites_fractional": [["Si", 0.9995, 0.506, 0.6084], ["Si", 0.1674, 0.8339, 0.6093], ["Si", 0.0028, 0.9975, 0.6104], ["Si", 0.1579, 0.3322, 0.6081], ["Si", 0.3319, 0.6613, 0.6085], ["Si", 0.3358, 0.1811, 0.608], ["Si", 0.5011, 0.5048, 0.6079], ["Si", 0.6689, 0.8338, 0.6097], ["Si", 0.4925, 0.9929, 0.6086], ["Si", 0.6673, 0.3248, 0.6078], ["Si", 0.8258, 0.6593, 0.6075], ["Si", 0.8313, 0.1631, 0.6102], ["C", 0.169, 0.6693, 0.5948], ["C", 0.331, 0.005, 0.5957], ["C", 0.1633, 0.167, 0.5948], ["C", 0.3301, 0.4957, 0.5944], ["C", 0.4991, 0.83, 0.5953], ["C", 0.5058, 0.3387, 0.5944], ["C", 0.6656, 0.6687, 0.5939], ["C", 0.8364, 0.0002, 0.5961], ["C", 0.6635, 0.1577, 0.5948], ["C", 0.8305, 0.4961, 0.5939], ["C", 0.998, 0.8292, 0.5958], ["C", 0.9934, 0.3337, 0.595], ["Si", 0.1671, 0.6673, 0.5527], ["Si", 0.3326, 0.001, 0.553], ["Si", 0.1655, 0.1664, 0.5528], ["Si", 0.3328, 0.4991, 0.5526], ["Si", 0.5001, 0.8326, 0.553], ["Si", 0.5014, 0.3347, 0.5525], ["Si", 0.6663, 0.6671, 0.5524], ["Si", 0.8341, 0.0002, 0.5534], ["Si", 0.6664, 0.1647, 0.5527], ["Si", 0.8327, 0.4989, 0.5524], ["Si", 0.9997, 0.8326, 0.5531], ["Si", 0.9981, 0.3331, 0.5529], ["C", 0.1667, 0.5, 0.5387], ["C", 0.3333, 0.8333, 0.5387], ["C", 0.1667, 1.0, 0.5387], ["C", 0.3333, 0.3333, 0.5387], ["C", 0.5, 0.6667, 0.5387], ["C", 0.5, 0.1667, 0.5387], ["C", 0.6667, 0.5, 0.5387], ["C", 0.8333, 0.8333, 0.5387], ["C", 0.6667, 1.0, 0.5387], ["C", 0.8333, 0.3333, 0.5387], ["C", 0.0, 0.6667, 0.5387], ["C", 0.0, 0.1667, 0.5387], ["Si", 0.1667, 0.5, 0.4967], ["Si", 0.3333, 0.8333, 0.4967], ["Si", 0.1667, 1.0, 0.4967], ["Si", 0.3333, 0.3333, 0.4967], ["Si", 0.5, 0.6667, 0.4967], ["Si", 0.5, 0.1667, 0.4967], ["Si", 0.6667, 0.5, 0.4967], ["Si", 0.8333, 0.8333, 0.4967], ["Si", 0.6667, 1.0, 0.4967], ["Si", 0.8333, 0.3333, 0.4967], ["Si", 0.0, 0.6667, 0.4967], ["Si", 0.0, 0.1667, 0.4967], ["C", 0.1667, 0.6667, 0.4827], ["C", 0.3333, 0.0, 0.4827], ["C", 0.1667, 0.1667, 0.4827], ["C", 0.3333, 0.5, 0.4827], ["C", 0.5, 0.8333, 0.4827], ["C", 0.5, 0.3333, 0.4827], ["C", 0.6667, 0.6667, 0.4827], ["C", 0.8333, 0.0, 0.4827], ["C", 0.6667, 0.1667, 0.4827], ["C", 0.8333, 0.5, 0.4827], ["C", 0.0, 0.8333, 0.4827], ["C", 0.0, 0.3333, 0.4827], ["Si", 0.1667, 0.6667, 0.4408], ["Si", 0.3333, 0.0, 0.4408], ["Si", 0.1667, 0.1667, 0.4408], ["Si", 0.3333, 0.5, 0.4408], ["Si", 0.5, 0.8333, 0.4408], ["Si", 0.5, 0.3333, 0.4408], ["Si", 0.6667, 0.6667, 0.4408], ["Si", 0.8333, 0.0, 0.4408], ["Si", 0.6667, 0.1667, 0.4408], ["Si", 0.8333, 0.5, 0.4408], ["Si", 0.0, 0.8333, 0.4408], ["Si", 0.0, 0.3333, 0.4408], ["C", 1.0, 0.5, 0.4269], ["C", 0.1667, 0.8333, 0.4269], ["C", 0.0, 0.0, 0.4269], ["C", 0.1667, 0.3333, 0.4269], ["C", 0.3333, 0.6667, 0.4269], ["C", 0.3333, 0.1667, 0.4269], ["C", 0.5, 0.5, 0.4269], ["C", 0.6667, 0.8333, 0.4269], ["C", 0.5, 1.0, 0.4269], ["C", 0.6667, 0.3333, 0.4269], ["C", 0.8333, 0.6667, 0.4269], ["C", 0.8333, 0.1667, 0.4269], ["Si", 1.0, 0.5, 0.3849], ["Si", 0.1667, 0.8333, 0.3849], ["Si", 0.0, 0.0, 0.3849], ["Si", 0.1667, 0.3333, 0.3849], ["Si", 0.3333, 0.6667, 0.3849], ["Si", 0.3333, 0.1667, 0.3849], ["Si", 0.5, 0.5, 0.3849], ["Si", 0.6667, 0.8333, 0.3849], ["Si", 0.5, 1.0, 0.3849], ["Si", 0.6667, 0.3333, 0.3849], ["Si", 0.8333, 0.6667, 0.3849], ["Si", 0.8333, 0.1667, 0.3849], ["C", 0.1667, 0.6667, 0.3709], ["C", 0.3333, 0.0, 0.3709], ["C", 0.1667, 0.1667, 0.3709], ["C", 0.3333, 0.5, 0.3709], ["C", 0.5, 0.8333, 0.3709], ["C", 0.5, 0.3333, 0.3709], ["C", 0.6667, 0.6667, 0.3709], ["C", 0.8333, 0.0, 0.3709], ["C", 0.6667, 0.1667, 0.3709], ["C", 0.8333, 0.5, 0.3709], ["C", 0.0, 0.8333, 0.3709], ["C", 0.0, 0.3333, 0.3709], ["H", 0.1667, 0.6667, 0.3471], ["H", 0.3333, 0.0, 0.3471], ["H", 0.1667, 0.1667, 0.3471], ["H", 0.3333, 0.5, 0.3471], ["H", 0.5, 0.8333, 0.3471], ["H", 0.5, 0.3333, 0.3471], ["H", 0.6667, 0.6667, 0.3471], ["H", 0.8333, 0.0, 0.3471], ["H", 0.6667, 0.1667, 0.3471], ["H", 0.8333, 0.5, 0.3471], ["H", 0.0, 0.8333, 0.3471], ["H", 0.0, 0.3333, 0.3471], ["Si", 0.0049, 0.5038, 0.9992], ["Si", 0.1687, 0.8348, 0.9997], ["Si", 0.9995, 0.0022, 0.0006], ["Si", 0.1664, 0.3345, 0.9997], ["Si", 0.3402, 0.6676, 0.9992], ["Si", 0.333, 0.166, 0.9994], ["Si", 0.5025, 0.4997, 0.9987], ["Si", 0.6695, 0.8363, 0.0007], ["Si", 0.4971, 0.9967, 0.9998], ["Si", 0.6671, 0.3324, 0.0008], ["Si", 0.8348, 0.6662, 0.9998], ["Si", 0.8305, 0.1658, 0.0003], ["C", 0.1717, 0.6688, 0.0131], ["C", 0.3327, 0.0001, 0.0138], ["C", 0.167, 0.1679, 0.0137], ["C", 0.3357, 0.4998, 0.0131], ["C", 0.5019, 0.8332, 0.0141], ["C", 0.5006, 0.3337, 0.0136], ["C", 0.668, 0.6668, 0.0131], ["C", 0.8342, 0.0021, 0.0145], ["C", 0.6649, 0.165, 0.014], ["C", 0.836, 0.5007, 0.0134], ["C", 0.0007, 0.8339, 0.0134], ["C", 0.9992, 0.3341, 0.0133], ["Si", 0.1679, 0.6671, 0.0554], ["Si", 0.333, 0.9999, 0.0557], ["Si", 0.1667, 0.1669, 0.0557], ["Si", 0.334, 0.4999, 0.0554], ["Si", 0.5, 0.8331, 0.0558], ["Si", 0.4997, 0.3334, 0.0556], ["Si", 0.6665, 0.6662, 0.0555], ["Si", 0.8334, 0.0006, 0.0561], ["Si", 0.6661, 0.166, 0.0558], ["Si", 0.834, 0.5002, 0.0556], ["Si", 0.0001, 0.8333, 0.0557], ["Si", 0.9996, 0.3333, 0.0556], ["C", 0.1667, 0.5, 0.0698], ["C", 0.3333, 0.8333, 0.0698], ["C", 0.1667, 1.0, 0.0698], ["C", 0.3333, 0.3333, 0.0698], ["C", 0.5, 0.6667, 0.0698], ["C", 0.5, 0.1667, 0.0698], ["C", 0.6667, 0.5, 0.0698], ["C", 0.8333, 0.8333, 0.0698], ["C", 0.6667, 1.0, 0.0698], ["C", 0.8333, 0.3333, 0.0698], ["C", 0.0, 0.6667, 0.0698], ["C", 0.0, 0.1667, 0.0698], ["Si", 0.1667, 0.5, 0.1118], ["Si", 0.3333, 0.8333, 0.1118], ["Si", 0.1667, 1.0, 0.1118], ["Si", 0.3333, 0.3333, 0.1118], ["Si", 0.5, 0.6667, 0.1118], ["Si", 0.5, 0.1667, 0.1118], ["Si", 0.6667, 0.5, 0.1118], ["Si", 0.8333, 0.8333, 0.1118], ["Si", 0.6667, 1.0, 0.1118], ["Si", 0.8333, 0.3333, 0.1118], ["Si", 0.0, 0.6667, 0.1118], ["Si", 0.0, 0.1667, 0.1118], ["C", 0.1667, 0.6667, 0.1258], ["C", 0.3333, 0.0, 0.1258], ["C", 0.1667, 0.1667, 0.1258], ["C", 0.3333, 0.5, 0.1258], ["C", 0.5, 0.8333, 0.1258], ["C", 0.5, 0.3333, 0.1258], ["C", 0.6667, 0.6667, 0.1258], ["C", 0.8333, 0.0, 0.1258], ["C", 0.6667, 0.1667, 0.1258], ["C", 0.8333, 0.5, 0.1258], ["C", 0.0, 0.8333, 0.1258], ["C", 0.0, 0.3333, 0.1258], ["Si", 0.1667, 0.6667, 0.1677], ["Si", 0.3333, 0.0, 0.1677], ["Si", 0.1667, 0.1667, 0.1677], ["Si", 0.3333, 0.5, 0.1677], ["Si", 0.5, 0.8333, 0.1677], ["Si", 0.5, 0.3333, 0.1677], ["Si", 0.6667, 0.6667, 0.1677], ["Si", 0.8333, 0.0, 0.1677], ["Si", 0.6667, 0.1667, 0.1677], ["Si", 0.8333, 0.5, 0.1677], ["Si", 0.0, 0.8333, 0.1677], ["Si", 0.0, 0.3333, 0.1677], ["C", 1.0, 0.5, 0.1816], ["C", 0.1667, 0.8333, 0.1816], ["C", 0.0, 0.0, 0.1816], ["C", 0.1667, 0.3333, 0.1816], ["C", 0.3333, 0.6667, 0.1816], ["C", 0.3333, 0.1667, 0.1816], ["C", 0.5, 0.5, 0.1816], ["C", 0.6667, 0.8333, 0.1816], ["C", 0.5, 1.0, 0.1816], ["C", 0.6667, 0.3333, 0.1816], ["C", 0.8333, 0.6667, 0.1816], ["C", 0.8333, 0.1667, 0.1816], ["Si", 1.0, 0.5, 0.2236], ["Si", 0.1667, 0.8333, 0.2236], ["Si", 0.0, 0.0, 0.2236], ["Si", 0.1667, 0.3333, 0.2236], ["Si", 0.3333, 0.6667, 0.2236], ["Si", 0.3333, 0.1667, 0.2236], ["Si", 0.5, 0.5, 0.2236], ["Si", 0.6667, 0.8333, 0.2236], ["Si", 0.5, 1.0, 0.2236], ["Si", 0.6667, 0.3333, 0.2236], ["Si", 0.8333, 0.6667, 0.2236], ["Si", 0.8333, 0.1667, 0.2236], ["C", 0.1667, 0.6667, 0.2376], ["C", 0.3333, 0.0, 0.2376], ["C", 0.1667, 0.1667, 0.2376], ["C", 0.3333, 0.5, 0.2376], ["C", 0.5, 0.8333, 0.2376], ["C", 0.5, 0.3333, 0.2376], ["C", 0.6667, 0.6667, 0.2376], ["C", 0.8333, 0.0, 0.2376], ["C", 0.6667, 0.1667, 0.2376], ["C", 0.8333, 0.5, 0.2376], ["C", 0.0, 0.8333, 0.2376], ["C", 0.0, 0.3333, 0.2376], ["H", 0.1667, 0.6667, 0.2614], ["H", 0.3333, 0.0, 0.2614], ["H", 0.1667, 0.1667, 0.2614], ["H", 0.3333, 0.5, 0.2614], ["H", 0.5, 0.8333, 0.2614], ["H", 0.5, 0.3333, 0.2614], ["H", 0.6667, 0.6667, 0.2614], ["H", 0.8333, 0.0, 0.2614], ["H", 0.6667, 0.1667, 0.2614], ["H", 0.8333, 0.5, 0.2614], ["H", 0.0, 0.8333, 0.2614], ["H", 0.0, 0.3333, 0.2614], ["O", 0.0214, 0.5136, 0.9626], ["Tb", 0.6129, 0.1111, 0.6795], ["O", 0.6797, 0.847, 0.9644], ["O", 0.0098, 0.7827, 0.7662], ["O", 0.7049, 0.504, 0.7589], ["O", 0.2964, 0.7678, 0.7654], ["O", 0.3561, 0.6702, 0.9624], ["Tb", 0.7963, 0.7528, 0.7495], ["Sc", 0.5843, 0.7641, 0.8085], ["O", 0.6668, 0.2988, 0.644], ["Tb", 0.3199, 0.3626, 0.8058], ["Tb", 0.4893, 0.3332, 0.7403], ["Tb", 0.4537, 0.0772, 0.8032], ["O", 0.9872, 0.9991, 0.9642], ["O", 0.8849, 0.0071, 0.7447], ["O", 0.1379, 0.7006, 0.7035], ["O", 0.592, 0.7682, 0.7592], ["O", 0.3282, 0.6446, 0.6449], ["O", 0.8388, 0.4906, 0.6969], ["O", 0.8041, 0.6355, 0.6433], ["O", 0.0964, 0.1665, 0.7977], ["Tb", 0.8413, 0.2281, 0.8066], ["O", 0.7882, 0.7969, 0.8025], ["Tb", 0.7296, 0.5007, 0.8086], ["O", 0.3307, 0.1696, 0.9633], ["O", 0.9785, 0.441, 0.7802], ["O", 0.0022, 0.5268, 0.6445], ["Tb", 0.9845, 0.3364, 0.9324], ["Tb", 0.2748, 0.0521, 0.6736], ["O", 0.1063, 0.2744, 0.7023], ["Tb", 0.9698, 0.7127, 0.6771], ["O", 0.3681, 0.5935, 0.8046], ["Tb", 0.9668, 0.3573, 0.675], ["O", 0.8224, 0.1604, 0.9631], ["O", 0.4467, 0.0444, 0.8537], ["O", 0.0252, 0.1557, 0.9128], ["O", 0.5075, 0.499, 0.9612], ["Tb", 0.6909, 0.4898, 0.9302], ["Tb", 0.2021, 0.6876, 0.9321], ["Tb", 0.123, 0.6649, 0.7997], ["Tb", 0.629, 0.0039, 0.8628], ["O", 0.1743, 0.8373, 0.647], ["O", 0.6804, 0.8378, 0.646], ["O", 0.5877, 0.7881, 0.8543], ["O", 0.5053, 0.2375, 0.6982], ["O", 0.1252, 0.4899, 0.8981], ["O", 0.8375, 0.6627, 0.9627], ["O", 0.6738, 0.2067, 0.7685], ["Tb", 0.8358, 0.4002, 0.7417], ["O", 0.6576, 0.9322, 0.6996], ["O", 0.6757, 0.0124, 0.9106], ["Tb", 0.0574, 0.1597, 0.8659], ["O", 0.6686, 0.3312, 0.9645], ["O", 0.1067, 0.9917, 0.7078], ["O", 0.5169, 0.5042, 0.7058], ["Tb", 0.3311, 0.5891, 0.8663], ["Tb", 0.5947, 0.1532, 0.9321], ["Sc", 0.3093, 0.7713, 0.6764], ["Tb", 0.9945, 0.8395, 0.9352], ["O", 0.2776, 0.3442, 0.8553], ["O", 0.5054, 0.5202, 0.6448], ["O", 0.1368, 0.3363, 0.644], ["O", 0.4589, 0.5247, 0.9007], ["Tb", 0.5341, 0.7311, 0.9273], ["O", 0.7909, 0.8148, 0.9108], ["O", 0.8073, 0.3603, 0.911], ["Tb", 0.6366, 0.446, 0.6722], ["O", 0.8622, 0.139, 0.8491], ["O", 0.161, 0.83, 0.9628], ["O", 0.8029, 0.7723, 0.6991], ["O", 0.3192, 0.3856, 0.7559], ["O", 0.7372, 0.5391, 0.8813], ["Tb", 0.9042, 0.0156, 0.6854], ["O", 0.8302, 0.1602, 0.6481], ["O", 0.0191, 0.9932, 0.647], ["O", 0.8073, 0.2173, 0.7122], ["Tb", 0.3211, 0.3219, 0.9343], ["O", 0.3128, 0.1112, 0.7584], ["Tb", 0.0273, 0.9279, 0.8061], ["Tb", 0.933, 0.5108, 0.8718], ["O", 0.3846, 0.6553, 0.7004], ["O", 0.4679, 0.9736, 0.6448], ["Tb", 0.2176, 0.8829, 0.7381], ["O", 0.3459, 0.2234, 0.6436], ["Tb", 0.507, 0.3744, 0.8661], ["Tb", 0.1249, 0.1621, 0.7442], ["O", 0.622, 0.9879, 0.8063], ["O", 0.2238, 0.9074, 0.813], ["Tb", 0.7828, 0.7447, 0.8617], ["O", 0.9329, 0.6681, 0.8317], ["O", 0.3811, 0.7708, 0.8987], ["O", 0.0382, 0.9496, 0.8563], ["O", 0.4857, 0.2949, 0.8126], ["Sc", 0.6016, 0.7327, 0.6836], ["Tb", 0.2148, 0.8668, 0.8615], ["Tb", 0.6826, 0.0081, 0.746], ["O", 0.4888, 0.9882, 0.964], ["Sc", 0.8292, 0.0037, 0.9359], ["O", 0.7842, 0.3544, 0.8343], ["Tb", 0.3144, 0.444, 0.675], ["Tb", 0.3674, 0.618, 0.7497], ["O", 0.1744, 0.6506, 0.8463], ["O", 0.165, 0.3403, 0.9633], ["O", 0.3899, 0.9552, 0.7013], ["O", 0.064, 0.7385, 0.9], ["O", 0.592, 0.562, 0.8331], ["O", 0.4924, 0.2793, 0.9104]]}, "definitions": "The barrier for holes is the channel's valence edge less the insulator's, and that for electrons is the insulator's conduction edge less the channel's. By our own rule, the glass's valence edge passes over one filled level for every 20 anions, which in oxides usually puts it 0.2 to 0.7 eV under the highest, and with nitrogen can put it further. Its conduction edge passes over up to as many empty levels that are spread over fewer than ten atoms.", "run_times": ["r²SCAN and HSE06 on the channel's crystal in our DFT code (8 atoms): 8 s on 16 vCPUs (Intel Xeon).", "melt, quench and vibrations of the glass with PET-MAD, 6 runs (100 atoms): 1,042 to 1,573 s each on 4 vCPUs (AMD EPYC, Intel Xeon).", "r²SCAN relaxation of the glass in our DFT code, 6 runs (100 atoms): 205 to 774 s each on 16 vCPUs (Intel Xeon).", "levels of the glass in our DFT code, once with HSE06 and twice with dielectric-dependent PBE0, 6 runs (100 atoms): 378 to 716 s each on 16 vCPUs (Intel Xeon).", "melt and quench of the insulator on the channel with PET-MAD, 10 runs (275 atoms): 1,045 to 3,206 s each on 16 vCPUs (AMD EPYC, Intel Xeon).", "r²SCAN relaxation of the stack in our DFT code, 10 runs (371 atoms): 360 to 822 s each on 16 vCPUs (Intel Xeon)."]}